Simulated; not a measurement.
{"formula": "FeCo3B4", "space_group": "Pm", "property": "magnetocrystalline anisotropy and orbital moments", "method": {"name": "r²SCAN with spin–orbit coupling, in the projected form, by second variation, summed by tetrahedra", "program": "dft", "known_error": "On 20 ferromagnetic metals in our tests, given their measured structures and orders, it had the measured easy direction for 16 and the anisotropy constant within a factor of two for 10, but another order can reverse its sign. r²SCAN has no unique form for spins that can tilt. On 60 random magnets with small cells, in the DFT code but with smearing, older PAW data and coarser k-meshes, the spin–orbit part in its multicollinear form, which we trust less, differed from the projected form's by a median of 21%, and had the other sign for 6. In the projected form, second variation came within 10% of self-consistent runs for 56 of the 58 of those that had both."}, "notes": ["The anisotropy is for 0 K, and includes the dipolar energy. We haven't tested the orbital moments against measurements.", "An element's sites are numbered as they come in the structure.", "The remaining notes are on the crystal's structure and ground state.", "r²SCAN puts the magnetic metals Cr, Fe and Co too low in energy beside many of their compounds, so one that has been made can seem unstable, most of all where that element is among its competing phases.", "r²SCAN can give a metal moments that are too large, or that the real one lacks, and can choose the wrong order."], "caution": "The crystal's structure or ground state is in some doubt; see the notes after the results.", "values": {"anisotropy_constant_MJ_per_m3": 0.22, "anisotropy_energy_meV_per_magnetic_atom": 0.083, "easy_axis": "[1 0 0.34]", "direction_is_clear_of_the_k_point_error": true, "spin_magnetisation_T": 0.19, "orbital_moments_μB": {"spins along [1 0 0.34]": {"Fe": 0.028, "Co3": 0.005}, "spins along [−0.58 0 1]": {"Fe": 0.02, "Co3": 0.014}}}, "structure": {"cell": {"a": 3.922, "b": 3.012, "c": 5.2, "beta": 90.88}, "sites": [["Fe", "1a", 0, 0, 0], ["Co", "1a", 0.2437, 0, 0.4973], ["Co", "1b", 0.4954, 0.5, 0.1452], ["Co", "1b", 0.7457, 0.5, 0.643], ["B", "1a", 0.4973, 0, 0.8539], ["B", "1a", 0.7426, 0, 0.3585], ["B", "1b", 0.2551, 0.5, 0.7826], ["B", "1b", 0.9916, 0.5, 0.292]], "relaxed_in": "r²SCAN", "starting_structure": "a calculated one from the Open Quantum Materials Database"}, "ground_state": {"method": "r²SCAN", "program": "dft", "energy_above_hull_meV_per_atom": 26, "magnetic_order": "ferrimagnetic", "kind_of_order_is_decided_in_this_method": false}, "notes_on_the_results": {"notes": ["Spin–orbit coupling is added to the collinear state by second variation. In r²SCAN the spin moments within atomic spheres are Fe 1.68, Co1 −0.18, Co3 −0.39, B1 −0.03 μB. The magnetic atoms are taken to be those of Fe.", "The easiest direction is [1 0 0.34]. Spins along [−0.58 0 1] cost 0.083 meV per magnetic atom more, and along b, the hardest, 0.085. The barrier between the first two is K = 0.217 MJ/m³, to within about 0.068 from the k-points and how they are summed.", "In meV per magnetic atom, the energy along [−0.58 0 1] less that along [1 0 0.34] is made of +0.068 from spin–orbit coupling in second variation with smearing, +0.009 from removing the smearing and +0.006 from the dipolar fields between the atoms (without a sample's shape). Half the change in each element's spin–orbit energy is Fe +0.036, Co +0.030, B +0.000. That splits what two elements cause together equally between them, and would add up to the first part if second order were exact.", "Orbital moments are means over a site's atoms, projected on orthogonalised (Löwdin) atomic orbitals, in second variation, and positive where parallel to the atom's spin.", "The anisotropy field 2|K|/M would be 2.82 T and the hardness 2.70, but no field, magnetic hardness or energy product is given as a value where μ₀M is under 0.2 T.", "The dipolar part is summed over the spin density of the run without spin–orbit coupling. It leaves out each atom's field on itself, taking an atom to be all the points that lie nearest to it. With touching spheres as the atoms, it would be +0.007 meV per magnetic atom, in place of +0.006.", "In its projected form, r²SCAN sees the spin density only along the direction that is being tested, so a tilt of the spins away from that direction has no exchange field.", "The finest k-mesh has 4,608 points. The directions' energies are summed on it by tetrahedra, which have no smearing but converge more slowly with the k-mesh. The density, the spin and orbital moments and the elements' shares have a Gaussian smearing of 0.1 eV. The PAW data and the cutoff, of 561 eV, are the defaults of the DFT code.", "The remaining notes are on the crystal's structure and ground state.", "The magnetic order is undecided, since the lowest states are too close to rank with confidence."]}, "run_times": {"this_property": ["r²SCAN single point (8 atoms, 576 k-points, spin-polarised): 69 s on 4 vCPUs (Intel Xeon).", "NumPy and SciPy, dipolar sum over the spin density: 5 s on 4 vCPUs (Intel Xeon).", "r²SCAN single point with force-theorem magnetic anisotropy, continued from the converged state (8 atoms, 576 k-points, 4,608-point k-mesh for the non-self-consistent bands, spin-polarised): 12 min on 4 vCPUs (Intel Xeon).", "Together these used 53 vCPU-minutes."]}}